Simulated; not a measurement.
{"property": "capture of carriers at a defect's level", "host": "4H-SiC", "formula": "SiC", "space_group": "P6_3mc", "defect": "F on a site of C next to N on a site of C", "symbol": "F_C–N_C", "level": "(+1/0)", "lies_on": "the hexagonal site of C and the quasi-cubic site of C", "method": "Every value is calculated by DFT, and not measured, in our plane-wave PAW DFT code. Each is under its method's name: the screened hybrid HSE06; DD-r²SCAN, which is r²SCAN with a share of 1/ε∞ = 0.151 of unscreened exact exchange; the middle-range hybrid HISS; or plain r²SCAN, whose gap is too narrow. The cell has 160 sites, on r²SCAN's lattice, with a shifted 2×2×2 k-mesh and smooth cutoffs centred on 510 eV (HSE06 and HISS) and 570 eV (DD-r²SCAN and r²SCAN). Each charge's start came from a search of many sites, shapes and spins in r²SCAN and HSE06, on an earlier build. HSE06 relaxed those starts. To find two states that a downhill path joins, one charge's structure is then given the other charge and relaxed. Each method relaxed both states at those spins, and followed each along the line through the minima, with closed shells kept unpolarised. Lower electronic states were searched for at both minima's structures, and not at the other points. The points take a looser SCF tolerance than the default, which moved a test's energy by under 0.2 meV. Where the carrier leaves its orbital on the defect, the difference of the two curves is extended as a straight line. Levels have Kumagai and Oba's correction (Phys. Rev. B 89, 195205), and count from that method's own band edges. The ions beyond the cell are added, as a second vibration that a point charge displaces, to the relaxation energies, Huang–Rhys factors, light, barriers and cross-sections. Cross-sections follow Alkauskas, Yan and Van de Walle (Phys. Rev. B 90, 075202), on each method's anharmonic curves. All take HSE06's electron–phonon coupling with the bands within 26 meV of the edge, uncorrected for the cell's charge, and a point charge's Sommerfeld factor at HSE06's harmonic mean mass. That analysis is by our own code. There is no spin–orbit coupling, dispersion term, vibrational entropy or narrowing of the gap by vibrations.", "lab_check": {"result": "This kind missed most of the marks that were set before it was compared with measurements. Only its levels passed. The figures are HSE06's, mostly for Si, Ge and GaN, and no gate oxide or silicon nitride was checked.", "levels": "Passed in HSE06 and DD-r²SCAN, and missed in the other two. 55 of 57 were found, and missed by 0.13 eV on average (10% of the gap), and by up to 0.67. DD-r²SCAN's missed by 0.13, HISS's by 0.18 and r²SCAN's by 0.28. Differences within a host missed by 0.14 eV, which is 90% of their mean size, though those over 0.2 eV had the right sign in 93% of pairs. The only three in oxides (Ga₂O₃ and ZnO) were all about 0.4 eV too shallow (34 to 71% of their depth). HSE06's gaps of GaN and AlN are 8% too narrow, and the other hybrids' 5 to 16% too wide. Oxides' gaps may be further off.", "relaxation_energies": "Missed. 20 were too large by 0.17 eV on average (53% of the measured mean), as an offset and not a factor, and the other hybrids' were larger still. In GaN about 0.07 eV of that comes from how the measured ones are defined. Changes within a host were good to 28%, and those over 0.1 eV had the right sign in 96% of pairs. Ten phonon energies were 37% too low, largely as they leave out the ions beyond the cell.", "light": "Missed. All 16 energies were too low, by 0.45 eV on average (17%; DD-r²SCAN's missed by 12% and HISS's by 11%) and by up to 1.3 in ZnO, though changes over 0.2 eV within a host all had the right sign. Ten widths in GaN were within 11% on average, but their order was unreliable.", "cross_sections": "Missed badly. 30 of 44 got a value. The 16 that release under three times their relaxation energy were off by a median factor of 10, and by up to 10⁵. The other 14 were off by a median factor of about 6,000, and by up to 10¹⁰ or more, nearly all too low, as were all 7 at attractive centres.", "barriers": "Missed. The cross-sections' own had a value for only 11, which missed by 0.02 eV on average, or as much as their size. Of the 16 classical barriers on the curves, 8 were under 0.1 eV, and the rest were 0.12 to 2.3 eV. So a high barrier or a small cross-section here doesn't show that the real capture is slow."}, "known_error": "A random sample, of 69 levels of 25 defects, was repeated in HSE06 in a cell about twice as large, at one k-point. In gaps over 2 eV the levels moved by 0.3% of the gap on average, the relaxation energies by 1.5% of their mean and the barriers by 5% of theirs. In narrower gaps those were 1.3%, 7% and 27%, the last mostly in a few cases. Cross-sections typically moved under twofold, but at worst by over 10⁵ (in Ge). By the later, fuller set of those repeats, about one in nine distances between the minima, and one in seven Huang–Rhys factors, moved by 10% or more. Searching 26 crossings in all coordinates changed their barriers by about 20% of their mean, and lowered 5 by over 0.1 eV. In a small cell, VASP's HSE06 repeated 172 sums of the two relaxation energies to 0.3% of their mean in the wider gaps, and to 0.5% in the narrower. In one more it ended in another electronic state, and was 55% higher. A barrier that rests on an extended curve is rough. Searching 61 defects again, with three times the random moves, found a lower state at 7 of their 183 stable charges (4%).", "definitions": "Q is the mass-weighted distance along the straight line from the higher charge's minimum (x = 0) to the lower's (x = 1). A charge's relaxation energy is its energy at the other's structure above its own minimum. Its phonon energy is from the cell's curvature along Q about that minimum, and its Huang–Rhys factor counts the phonons in its relaxation. A barrier on the curves is the least classical energy at which the two states meet, with the carrier at its band's edge. Tunnelling or a crossing off the line can make a real activation energy far lower, and a repulsive centre's field adds to it. Marcus's is (released − λ)²/4λ, for the mean relaxation energy λ, where the two are within twofold. A capture is inverted if it releases more than the final charge's relaxation energy. Light's energies are vertical ones, between the level and that band's edge. They're given where they lie in the gap and both charges keep the carrier on the defect, and don't show that it glows. A width is at half height, for a Gaussian. It takes one vibration along the line for all those in the cell, and so is narrower than they would give wherever soft and stiff ones both take part. A cross-section is for direct capture by many phonons alone, into one final structure, and is the coefficient over √(3kT/m), with the density-of-states mass. It leaves out capture through excited or hydrogen-like states, other vibrations, Auger capture and light, so a real one can be far larger. The carrier is taken to be in its band, though many oxides trap holes by themselves. A host's atom between the sites, with an empty site beside it, has sometimes just swung aside by about 1 Å, with its bonds whole. A small v is a vacancy.", "notes_with_values_in_HSE06_unless_they_name_another_method": ["Some of these results are doubtful; see the notes after them."], "band_gap_eV": {"HSE06": 3.14, "DD-r²SCAN": 3.5, "HISS": 3.68, "r²SCAN": 2.61}, "level_above_valence_band_eV": {"HSE06": 2.65, "DD-r²SCAN": 2.84, "HISS": 3.05, "r²SCAN": 2.27}, "distance_between_the_minima_u½Å": {"HSE06": 2.48, "DD-r²SCAN": 2.47, "HISS": 2.59, "r²SCAN": 2.41}, "longest_move_of_an_atom_Å": {"HSE06": 0.27, "DD-r²SCAN": 0.28, "HISS": 0.3, "r²SCAN": 0.27}, "part_of_each_relaxation_energy_from_ions_beyond_the_cell_eV": 0.09, "states": [{"charge": 1, "net_spin_μB": 1, "structure_in_HSE06": "One F lies 0.92 Å from a 4-fold site of C, with 1 Si at 1.60 Å. One N lies on a 4-fold site of C, with 4 Si at 1.83 to 1.95 Å and 1 F at 2.38 Å. Those two atoms are 2.38 Å apart.", "relaxation_energy_eV": {"HSE06": 0.62, "DD-r²SCAN": 0.66, "HISS": 0.73, "r²SCAN": 0.58}, "phonon_energy_meV": {"HSE06": 27, "DD-r²SCAN": 28, "HISS": 30, "r²SCAN": 26}, "Huang_Rhys_factor": {"HSE06": 20.0, "DD-r²SCAN": 21.0, "HISS": 22.0, "r²SCAN": 20.0}}, {"charge": 0, "net_spin_μB": 0, "structure_in_HSE06": "One F lies 0.98 Å from a 4-fold site of C, with 1 Si at 1.58 Å. One N lies on a 4-fold site of C, with 4 Si at 1.82 to 1.94 Å and 1 F at 2.32 Å. Those two atoms are 2.32 Å apart.", "relaxation_energy_eV": {"HSE06": 0.45, "DD-r²SCAN": 0.5, "HISS": 0.56, "r²SCAN": 0.4}, "phonon_energy_meV": {"HSE06": 34, "DD-r²SCAN": 35, "HISS": 36, "r²SCAN": 33}, "Huang_Rhys_factor": {"HSE06": 11.0, "DD-r²SCAN": 12.0, "HISS": 14.0, "r²SCAN": 10.0}}], "electron_capture": {"reaction": "F_C–N_C(+1) + e⁻ → F_C–N_C(0)", "centre": "attractive", "energy_released_eV": {"HSE06": 0.49, "DD-r²SCAN": 0.66, "HISS": 0.63, "r²SCAN": 0.34}, "barrier_on_the_curves_eV": {"HSE06": 0.0, "DD-r²SCAN": 0.04, "HISS": 0.01, "r²SCAN": 0.01}, "Marcus's_barrier_eV": {"HSE06": 0.0, "DD-r²SCAN": 0.0, "HISS": 0.0, "r²SCAN": 0.01}, "emitted_light_eV": {"DD-r²SCAN": 0.16, "HISS": 0.07}, "absorbed_light_that_frees_the_carrier_eV": {"HSE06": 1.11, "DD-r²SCAN": 1.32, "HISS": 1.36, "r²SCAN": 0.92}, "doubts_on_the_cross_section": "A value over 1.2e-13 cm² passes what s-wave scattering allows at 300 K, so it only shows that the capture is very fast.", "direct_multiphonon_cross_section_at_300_K_cm²": {"HSE06": 5.7e-13, "DD-r²SCAN": 2.1e-13, "HISS": 5.3e-13, "r²SCAN": 7.1e-13}, "its_range_among_the_hybrids_in_decades": 0.4, "in_HSE06": {"coupling_eV_per_u½Å": 0.065, "coupling_taken_at": "F_C–N_C(0)", "Sommerfeld_factor_at_300_K": 9.5, "coefficient_at_300_K_cm³_per_s": 1.1e-05, "cross_section_cm²": {"150 K": 1.2e-12, "450 K": 3.5e-13}, "its_activation_energy_near_300_K_eV": -0.03}}, "hole_capture": {"reaction": "F_C–N_C(0) + h⁺ → F_C–N_C(+1)", "centre": "neutral", "energy_released_eV": {"HSE06": 2.65, "DD-r²SCAN": 2.84, "HISS": 3.05, "r²SCAN": 2.27}, "barrier_on_the_curves_eV": {"HSE06": "over 2.5", "DD-r²SCAN": "over 2.5", "HISS": "over 2.5", "r²SCAN": "not found, as too few points count"}, "Marcus's_barrier_eV": {"HSE06": 2.08, "DD-r²SCAN": 2.2, "HISS": 2.27, "r²SCAN": 1.62}, "emitted_light_eV": {"HSE06": 2.03, "DD-r²SCAN": 2.19, "HISS": 2.33, "r²SCAN": 1.69}, "its_width_at_0_K_eV": {"HSE06": 0.37, "DD-r²SCAN": 0.38, "HISS": 0.39, "r²SCAN": 0.36}, "absorbed_light_that_frees_the_carrier_eV": {"HSE06": 3.1, "DD-r²SCAN": 3.35, "HISS": 3.61}, "doubts_on_the_cross_section": "In HSE06 the capture releases over three times its relaxation energy, where one vibration gives far too little, and other routes usually take over. The coupling is that of one of several orbitals of nearly the same energy, so the carrier's own may differ.", "direct_multiphonon_cross_section_at_300_K_cm²": {"HSE06": "under 1e-24", "DD-r²SCAN": "under 1e-24", "HISS": "under 1e-24"}, "in_HSE06": {"coupling_eV_per_u½Å": 0.0056, "coupling_taken_at": "F_C–N_C(+1)", "Sommerfeld_factor_at_300_K": 1.0}}, "agreement_between_methods": {"the_level_lies": {"in the gap's upper half": "HSE06, DD-r²SCAN, HISS and r²SCAN"}, "the_lower_barrier_on_the_curves_is": {"the electron's": "HSE06, DD-r²SCAN and HISS"}, "the_electron's_capture_is": {"inverted": "HSE06, DD-r²SCAN and HISS", "not inverted": "r²SCAN"}, "the_hole's_capture_is": {"inverted": "HSE06, DD-r²SCAN, HISS and r²SCAN"}, "range_of_λ_among_the_hybrids_as_percent_of_its_mean": 18}, "atoms_in_HSE06": {"orbital_that_takes_the_carrier": "By Löwdin's projections at x = 0.5 and one k-point, which can make like atoms differ, it has 34% on Si5 (mostly p), 13% on Si6 (mostly p) and 8% on Si7 (mostly p), and 10% on the half of the atoms that is furthest from the defect.", "bonds_and_near_distances_that_change_most_Å_from_+1_to_0": ["Si7–Si5 3.152 → 2.630", "Si7–C3 1.903 → 2.068", "C1–Si5 1.891 → 2.017", "Si6–Si7 2.701 → 2.590", "Si7–C2 1.984 → 2.059", "C2–Si8 1.932 → 1.895"], "columns": "atom | place at x = 0, in Å from the defect's middle | move to x = 1, in Å | moments at x = 0 and 1, in μB | Bader charges likewise", "nearest_atoms": ["F1 | -0.10 -0.73 0.93 | 0.20 0.07 -0.06 | 0.04 0.00 | -0.96 -0.96", "N1 | 0.10 0.73 -0.93 | 0.00 0.01 -0.03 | 0.00 0.00 | -2.38 -2.38", "Si1 | 0.08 -1.07 -0.62 | 0.03 0.01 -0.04 | 0.01 0.00 | 3.03 3.03", "Si2 | 0.11 0.74 -2.77 | 0.00 0.01 -0.01 | 0.00 0.00 | 2.92 2.92", "Si3 | 1.66 1.55 -0.14 | 0.00 0.00 0.01 | 0.00 0.00 | 2.88 2.87", "Si4 | -1.46 1.58 -0.14 | 0.01 -0.03 0.01 | 0.01 0.00 | 2.88 2.86", "Si5 | -1.56 -0.16 2.53 | 0.08 -0.25 0.00 | 0.33 0.00 | 2.29 1.94", "Si6 | 1.63 -0.41 2.50 | 0.06 -0.03 0.03 | 0.08 0.00 | 2.16 1.96", "Si7 | 0.25 -2.74 2.50 | -0.13 0.24 0.01 | 0.07 0.00 | 2.07 1.93", "C1 | -1.43 1.55 1.74 | 0.03 -0.10 0.02 | 0.02 0.00 | -2.85 -2.76", "C2 | -1.35 -3.64 1.76 | -0.04 -0.03 -0.01 | 0.01 0.00 | -2.77 -2.77", "C3 | 1.67 -3.76 1.75 | -0.06 0.06 0.00 | 0.03 0.00 | -2.85 -2.78", "Si8 | -1.40 -5.47 2.38 | -0.01 0.01 -0.01 | 0.00 0.00 | 2.82 2.83"]}, "curves_in_HSE06": {"columns": "x | Q in u½Å | the cell's energy in eV above its own minimum, of F_C–N_C(+1) | of F_C–N_C(0). Brackets mark a point that the curve leaves out, as one charge's electrons are changing their state there or before it, and a dash one that wasn't obtained.", "points": ["-1.64 | -4.08 | 2.616 | (3.053)", "-1.26 | -3.14 | 1.422 | (1.866)", "-0.90 | -2.24 | 0.645 | (1.098)", "-0.54 | -1.33 | 0.196 | 0.648", "0.00 | 0.00 | 0.000 | 0.362", "0.25 | 0.62 | 0.031 | 0.262", "0.50 | 1.24 | 0.123 | 0.148", "0.75 | 1.86 | 0.284 | 0.046", "1.00 | 2.48 | 0.531 | 0.000", "1.46 | 3.63 | 1.297 | 0.245", "1.70 | 4.21 | 1.919 | 0.638", "1.97 | 4.90 | 2.955 | 1.450", "2.22 | 5.52 | 4.330 | 2.663"]}, "host_crystal": {"primitive_cell_Å": ["3.0779 0.0000 0.0000", "-1.5390 2.6655 0.0000", "0.0000 0.0000 10.0772"], "supercell_matrix": [[0, 4, 0], [2, -1, -1], [-5, -2, 0]], "nearest_image_Å": 12.3, "means_over_directions_in_r²SCAN": {"optical_permittivity": 6.64, "static_permittivity": 10.0, "mean_longitudinal_optical_phonon_meV": 121}, "masses_of_one_band_and_valley_in_HSE06": {"electron": {"density_of_states": 0.35, "harmonic_mean": 0.34}, "hole": {"density_of_states": 1.6, "harmonic_mean": 0.68}}}, "notes_on_the_results": {"notes_with_values_in_HSE06_unless_they_name_another_method": ["F_C–N_C(+1) is never the lowest charge (a negative U), by at least 0.26 eV: +2 and 0 are equal at 2.22 eV from the valence band's edge.", "This F_C–N_C(0) lies 0.69 eV above the lowest that was found at that charge, and so is metastable. The level between the two charges' lowest states is at 1.95 eV from the valence band's edge."]}, "run_times": ["HSE06 relaxation and search for lower electronic states in our DFT code, 4 runs (160 atoms): 27 to 37 s each on one H100.", "HSE06 in our DFT code: both charges' relaxations, the points of both curves, and the searches for lower electronic states (160 atoms): 312 s on one H100.", "HSE06 relaxation of the perfect supercell, and band edges in the primitive cell, in our DFT code (160 atoms): 17 s on one H200.", "HSE06 electron–phonon couplings with the band edges in our DFT code (160 atoms): 146 s on one H100.", "DD-r²SCAN in our DFT code: both charges' relaxations, the points of both curves, and the searches for lower electronic states (160 atoms): 343 s on one H100.", "DD-r²SCAN relaxation of the perfect supercell, and band edges in the primitive cell, in our DFT code (160 atoms): 17 s on one H200.", "HISS in our DFT code: both charges' relaxations, the points of both curves, and the searches for lower electronic states (160 atoms): 279 s on one H100.", "HISS relaxation of the perfect supercell, and band edges in the primitive cell, in our DFT code (160 atoms): 24 s on one H200.", "r²SCAN in our DFT code: both charges' relaxations, the points of both curves, and the searches for lower electronic states (160 atoms): 1,681 s on 32 vCPUs (Intel Xeon 6975P-C).", "r²SCAN relaxation of the perfect supercell, and band edges in the primitive cell, in our DFT code (160 atoms): 28 s on 32 vCPUs (AMD EPYC)."]}